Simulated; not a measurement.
{"formula": "Sr3GeAs4", "space_group": "Pnma", "property": "orbital make-up of the electronic states", "method": {"name": "r²SCAN+rVV10, with Löwdin's projections of the states", "program": "our DFT code", "known_error": "In our tests on 61 crystals, our DFT code and VASP agreed within 0.05 eV on a centre and 1 point on a share nine times in ten, but another choice of orbitals often changes a share by 10 to 60% of itself, and typically moves a centre by 0.1 eV, or by 0.3 for an early metal's d and 0.7 for a metal's p."}, "notes": ["Our DFT code projects the states on free atoms' orbitals, made orthogonal by Löwdin's method, and our own script averages over energy, so counts and shares are approximate.", "A shell's centre is the mean energy of the middle 80% of its filled states, over all its element's atoms, and its marks are the means around their 10% and 90% points. Its count includes its share of the bonds, so a formally empty shell has one too.", "Energies are from the valence-band top, and states are counted down to −17 eV. A shell may have gaps between its marks, so its centre is a mean and needn't be a level. Weight in a distant band can pull a mark far out, and the centre too.", "The shares of the highest filled and the lowest empty state are means over any states that are degenerate with them. Those within 0.3 eV can differ, since a flatter band nearby can outweigh that state.", "The rest of the states lies in shells that aren't named, such as most elements' outer s, or in no orbital, as between the atoms. Most metals' empty p shells aren't projected on, so their neighbours' counts and shares take in part of that weight.", "The empty d shell of Sr is projected on for the shares, and not for the counts.", "The d shell of Sr is wide enough to take in part of the neighbours' states, so its weight in the filled states can be too high."], "caution": "The crystal's structure or ground state is in some doubt; see the notes after the results.", "structure": {"cell": {"a": 8.367, "b": 10.626, "c": 9.781}, "sites": [["Sr", "4c", 0.1572, 0.25, 0.0889], ["Sr", "8d", 0.0402, 0.5516, 0.3124], ["Ge", "4c", 0.2675, 0.25, 0.5481], ["As", "4c", 0.0343, 0.25, 0.4007], ["As", "4c", 0.1989, 0.25, 0.7827], ["As", "8d", 0.1348, 0.5418, 0.9633]], "relaxed_in": "r²SCAN+rVV10", "starting_structure": "a calculated one from the Alexandria database"}, "values": {"filled_shells": {"Ge 4s": {"electrons_per_atom": 1.3, "centre_eV": -9.37, "lower_mark_eV": -12.5, "upper_mark_eV": -5.3}, "Ge 4p": {"electrons_per_atom": 2.5, "centre_eV": null, "lower_mark_eV": null, "upper_mark_eV": -1.9}, "As 4s": {"electrons_per_atom": 1.7, "centre_eV": -10.13, "lower_mark_eV": -12.3, "upper_mark_eV": -5.5}, "As 4p": {"electrons_per_atom": 4.2, "centre_eV": -2.06, "lower_mark_eV": -4.9, "upper_mark_eV": -0.6}}, "shares_within_0.3_eV_of_the_valence_band_top_percent": {"As 4p": 76, "Sr 4d": 17, "Ge 4p": 3, "As 4s": 1, "Ge 4s": 1, "the rest": 3}, "shares_within_0.3_eV_of_the_conduction_band_bottom_percent": {"As 4p": 42, "Ge 4s": 19, "Sr 4d": 18, "Ge 4p": 8, "As 4s": 6, "the rest": 8}, "shares_of_the_highest_filled_state_percent": {"As 4p": 78, "Sr 4d": 16, "Ge 4p": 3, "As 4s": 1, "the rest": 2}, "shares_of_the_lowest_empty_state_percent": {"As 4p": 44, "Ge 4s": 27, "Sr 4d": 13, "As 4s": 5, "Ge 4p": 5, "the rest": 7}}, "ground_state": {"method": "r²SCAN+rVV10", "program": "our DFT code", "energy_above_hull_meV_per_atom": 66, "magnetic_order": "none"}, "notes_on_the_results": {"notes": ["Part of Ge 4p lies far down, among the s bands, which pull its lower mark down to −10.5 eV, and can pull its centre too, which comes out at −4.81 eV, so neither is given as a value.", "The remaining notes are on the crystal's structure and ground state.", "At its size, the gap in r²SCAN+rVV10 is typically 20 to 40% too narrow, by our tests, and can be under half the real one."]}, "run_times": {"this_property": ["Our DFT code, r²SCAN+rVV10 single point with density of states, 2 runs (32 atoms, 36 k-points, 252-point k-mesh for the density of states): 3.9 to 5.4 min each on 16 vCPUs (Intel Xeon).", "Of these, the runs added for the analysis of the shells (methods run: r²SCAN+rVV10) used 63 vCPU-minutes.", "Of these, the runs added for the analysis of the band edges (methods run: r²SCAN+rVV10) used 86 vCPU-minutes.", "A calculation may also rest on runs that weren't added for it."]}}